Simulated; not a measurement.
{"formula": "Na4CdSi2Se6", "space_group": "C2", "property": "refractive index and optical absorption", "method": {"name": "r²SCAN by independent particles, moved to HSE06's gap, without excitons, local fields, phonons or spin–orbit coupling", "program": "dft", "known_error": "In our tests on 54 crystals with direct gaps over 1.2 eV, it missed the refractive index measured below the gap by 3% on average, while Abbe numbers were about a quarter too high, and absorption near the edge was often only half the measured."}, "notes": ["The onsets share the error of HSE06's gap. In our tests on 150 semiconductors to which it gave 1 to 4 eV, HSE06 missed the measured gap by 0.3 eV on average, and was up to about 1 eV too narrow in ionic ones.", "Coordinates of k are in the reciprocal axes of the conventional cell.", "The remaining notes are on the crystal's structure and ground state.", "The gap in r²SCAN is typically 20 to 30% too narrow, by our tests."], "structure": {"cell": {"a": 7.761, "b": 11.962, "c": 7.052, "beta": 106.95}, "sites": [["Na", "2a", 0, 0, 0], ["Na", "2a", 0, 0.3117, 0], ["Na", "2a", 0, 0.6449, 0], ["Na", "2b", 0, 0.4702, 0.5], ["Cd", "2b", 0, 0.8333, 0.5], ["Si", "4c", 0.1567, 0.1521, 0.5546], ["Se", "4c", 0.2353, 0.991, 0.7372], ["Se", "4c", 0.2401, 0.8055, 0.2546], ["Se", "4c", 0.2403, 0.6588, 0.7159]], "relaxed_in": "r²SCAN", "starting_structure": "a guess, made by putting other elements into another crystal's structure, and relaxing or resizing it with learned potentials"}, "values": {"refractive_index_at_long_wavelengths": 2.28, "electronic_permittivity": 5.19, "refractive_index_at_589_nm": 2.4, "refractive_index_at_589_nm_by_polarisation": {"at 29° from a": 2.33, "at 12° from c": 2.41, "along b": 2.47}, "birefringence_at_long_wavelengths": 0.124, "birefringence_at_589_nm": 0.146, "abbe_number": 14, "onset_of_direct_absorption_at_1_per_μm_eV": 3.6, "onset_above_band_gap_eV": 0.41, "onset_of_direct_absorption_at_10_per_μm_eV": 3.84, "direct_absorption_at_589_nm_per_μm": 0, "efficiency_of_an_ideal_solar_cell_0.5_μm_thick_by_direct_absorption_percent": 0.9}, "ground_state": {"method": "r²SCAN", "program": "dft", "energy_above_hull_meV_per_atom": 0, "magnetic_order": "none"}, "notes_on_the_results": {"notes": ["Every transition is moved up by 0.50 eV, which makes the least direct gap 3.41 eV, as in HSE06. The band gap in HSE06 is 3.19 eV, and without phonons nothing is absorbed between the two.", "The transition across r²SCAN's least direct gap, at a point near k = (0.36, 1, −0.35), is forbidden or nearly so: its Kane energy 2|p|²/m is under 0.01 eV. The first transition at that point whose mean Kane energy is 1 eV or more lies 0.68 eV higher.", "The polarisations' onsets lie close together: their spread, from where one reaches 1 per μm to where all do, is 0.07 eV.", "Up to 10 eV, the mean ε₂, smoothed by 0.1 eV, has peaks of 7.5 at 5.1 eV and 9.1 at 7.2 eV.", "Sunlight (AM1.5G) offers 1.1 mA/cm² above the band gap of 3.19 eV, of which a film 500 nm thick on a mirror, with no reflection at its front, absorbs 0.3 by direct transitions. With only the radiative loss of a perfect absorber with that gap, a film's efficiency would be 0.9%."]}, "run_times": {"this_property": ["HSE06 single point with band energies (13 atoms, 30 k-points, bands at 8 k-points): 23 s on 16 vCPUs (AMD EPYC).", "r²SCAN single point with independent-particle optics (13 atoms, 60 k-points, 30-point k-mesh for the optics, 138 bands, k·p interpolation between the k-points): 3.3 min on 4 vCPUs (Intel Xeon).", "r²SCAN single point with independent-particle optics (13 atoms, 60 k-points, 1 k-point for the optics, 26 empty bands): 73 s on 4 vCPUs (Intel Xeon).", "Together these used 24 vCPU-minutes."]}}